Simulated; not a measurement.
{"formula": "HoNiC2", "space_group": "Amm2", "property": "optical response and colour of a metal", "method": {"name": "r²SCAN", "program": "our DFT code", "known_error": "In our tests on 21 metals, its reflectance near 633 nm missed the measured one by 4 percentage points in the median, but by 19 to 28 in copper, TiN and AuAl₂, and in an earlier test by 38 in VN."}, "notes": ["The spectrum is that of independent particles, without local fields or spin–orbit coupling. The free electrons' damping isn't calculated, but taken as 0.1 eV. The transitions between bands are smeared by 0.1 eV, and their lifetimes, which would smooth peaks and dips, are left out.", "A reflectance is a flat surface's at normal incidence, and the colour is that of its mirror reflection in daylight. They and ε are means over polarisations. The film is free-standing and has that mean ε, and the sunlight is AM1.5G. The sphere is far smaller than the wavelength, and a value for a range is a mean over photon energy. The dip is the lowest clear local minimum from 390 to 750 nm, and its place is only rough.", "The 4f electrons of Ho are held in the core, so every transition from or to them is missing.", "The lowest plasmon is taken as the first energy at which ε₁ rises through zero with an ε₂ under 2, or under 5 if that zero is sharp. The strongest peak of energy loss can lie far higher. Over 8 eV ε₁ often grazes zero, so the plasmon can be many eV wide, and another zero could have counted. Its energy hasn't been tested against measurement.", "The remaining notes are on the crystal's structure and ground state.", "Ho is calculated as trivalent, with its 4f electrons held in the core, so their moment and levels are left out. Its PAW file is pslibrary's, regenerated with an added f projector that was set by agreement with VASP."], "values": {"unscreened_plasma_energy_of_free_electrons_eV": 3.27, "least_unscreened_plasma_energy_over_polarisations_eV": 1.93, "polarisation_of_plasmon_and_onset": "along a", "lowest_plasmon_eV": 16.79, "interband_onset_eV": 0.43, "reflectance_percent": {"450 nm": 33, "550 nm": 39, "633 nm": 45, "650 nm": 45}, "permittivity_at_633_nm": {"ε1": 8.3, "ε2": 16}, "dip_in_reflectance": {"wavelength_nm": 430, "reflectance_percent": 32}, "interband_ε2": {"0.5 eV": 3.8, "0.75 eV": 5.1, "1 eV": 5.4, "1.25 eV": 6.6, "1.5 eV": 9.7, "2 eV": 16, "3 eV": 8.6, "5 eV": 5.4}, "colour_CIELAB": {"L*": 69, "a*": 3, "b*": 9, "C*": 10}, "sunlight_absorbed_by_an_opaque_piece_percent": 57, "daylight_through_a_10_nm_film_percent": 33, "width_of_hyperbolic_range_eV": 0.7, "absorption_of_a_small_sphere_in_water_um2_per_um3": {"400 to 700 nm": 15, "700 to 1350 nm": 7.3}, "mean_interband_ε2_from_800_to_2500_nm": 6.2}, "structure": {"cell": {"a": 3.558, "b": 4.472, "c": 5.96}, "sites": [["Ho", "2a", 0, 0, 0], ["Ni", "2b", 0.5, 0, 0.3906], ["C", "4e", 0.5, 0.153, 0.7001]], "relaxed_in": "r²SCAN", "starting_structure": "a measured one from the Crystallography Open Database"}, "ground_state": {"method": "r²SCAN", "program": "our DFT code", "energy_above_hull_meV_per_atom": 0, "magnetic_order_without_4f_moments": "none"}, "notes_on_the_results": {"notes": ["The free electrons' plasma energy is 3.27 eV (4.7 along a, 2.5 along b and 1.9 along c). The plasmon is given for light polarised along a, where the crystal conducts best. That polarisation's ε₁ first rises through zero at 1.37 eV, but with an ε₂ of 5.2 that is too damped to count as a plasmon. The lowest zero that is sharp, or has little loss, is the plasmon at 16.79 eV.", "Up to 8 eV, the mean ε₂ of the transitions between bands has local peaks of 16 at 2.0 eV, 10 at 3.3 eV and 6.6 at 5.6 eV. For light polarised along a, the ε₂ of the transitions between bands first reaches 1 at 0.43 eV. A clear window, in which it stays under 1 just above the plasmon, is looked for only where the plasmon lies under 5 eV.", "At 633 nm, by axis, ε is 0.34 + 6.4i along a, 8.5 + 20i along b and 16 + 23i along c. Depending on the polarisation, it reflects 34% along a, 49% along b and 51% along c, a contrast of 17 points.", "Between 0.5 and 5 eV, a small sphere of it in water absorbs with its most prominent peak at 1.23 eV, where its cross-section for each volume is 11 μm² per μm³ and ε is −3.2 + 4.6i for the polarisation that absorbs most. By 5 eV that cross-section has risen further, to 49. The sphere's plasmon needs ε₁ near −3.5 and a small ε₂.", "From 0.47 eV to 1.17 eV the crystal is hyperbolic: ε₁ is negative for one polarisation and positive for another, and in both larger in size than ε₂. The loss matters least at 0.95 eV, where ε is −13 + 5.5i along a, 15 + 7.7i along b and 15 + 6.0i along c. Its lower end is set by the positive ε₁, and just beyond it ε is 7.4 + 7.7i along c. Its upper end is set by the negative ε₁, and just beyond it ε is −4.6 + 4.6i along a."]}, "run_times": {"this_property": ["Our DFT code, r²SCAN single point with independent-particle optics (4 atoms, 1,200 k-points, 27 empty bands): 6.2 min on 4 vCPUs (AMD EPYC)."]}}